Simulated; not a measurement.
{"formula": "Mg2ZnAl9", "space_group": "P4/mmm", "property": "plasma frequency and Fermi velocity", "method": {"name": "r²SCAN", "program": "The DFT code and BoltzTraP2 26.3.1", "known_error": "In our tests on 28 metals, its plasma frequencies missed the measured ones by 13% in the median and were mostly too high, most of all in the magnets Fe and FeSn, at 1.7 and 2.6 times the measured."}, "notes": ["BoltzTraP2 interpolated the bands from 11979 irreducible k-points. The sums over the Fermi surface are at 300 K, without spin–orbit coupling. The plasma frequency is Drude's, unscreened. All electrons are taken to have one mean free path λ, which isn't calculated. Correlations that make electrons heavier are left out."], "structure": {"cell": {"a": 4.053, "c": 12.244}, "sites": [["Mg", "2g", 0, 0, 0.3311], ["Zn", "1a", 0, 0, 0], ["Al", "1c", 0.5, 0.5, 0], ["Al", "2e", 0, 0.5, 0.5], ["Al", "2h", 0.5, 0.5, 0.3301], ["Al", "4i", 0, 0.5, 0.1607]], "relaxed_in": "r²SCAN", "starting_structure": "a calculated one from the Alexandria database"}, "values": {"plasma_frequency_eV": 9.39, "rms_fermi_velocity_1e5_m_per_s": 12.6, "resistivity_times_mean_free_path_1e-16_ohm_m2": 7.31, "lowest_plasma_frequency_eV": 8.91, "highest_plasma_frequency_eV": 9.63, "resistivity_times_mean_free_path_along_best_axis_1e-16_ohm_m2": 6.98, "resistivity_times_mean_free_path_along_worst_axis_1e-16_ohm_m2": 8.09}, "ground_state": {"method": "r²SCAN", "program": "dft", "energy_above_hull_meV_per_atom": 53, "magnetic_order": "none"}, "notes_on_the_results": {"notes": ["The plasma frequency is 9.63 eV in the ab plane and 8.91 along c, with a root mean square of 9.39. On their own k-mesh, these sums have 0.36 states per eV and atom at the Fermi level.", "The resistivity times λ is 6.98 × 10⁻¹⁶ Ω m² in the ab plane and 8.09 along c, with a harmonic mean of 7.31."]}, "run_times": {"this_property": ["r²SCAN single point with band energies (12 atoms, 256 k-points, bands at 50 k-points): 13 s on 4 vCPUs (Intel Xeon).", "r²SCAN single point with band energies, 20 runs (12 atoms, 256 k-points): from 6 s (bands at 270 k-points) to 25 s (bands at 1,711 k-points) on 16 vCPUs (AMD EPYC), summing to 5.6 min.", "BoltzTraP2, band interpolation and Boltzmann transport, 5 runs (12 atoms, 10 bands): from 16 s (50 irreducible k-points) to 40 s (1,683 irreducible k-points) on 4 vCPUs (AMD EPYC), summing to 1.9 min.", "BoltzTraP2, band interpolation and Boltzmann transport, 2 runs (12 atoms, 10 bands): 1.7 min (4,416 irreducible k-points) and 15 min (11,979 irreducible k-points) on 32 vCPUs (AMD EPYC).", "Together these used 11 vCPU-hours."]}}